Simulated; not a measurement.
{"formula": "Zr3FeIr2", "space_group": "Cmmm", "property": "magnetocrystalline anisotropy and orbital moments", "method": {"name": "r²SCAN with spin–orbit coupling, in the projected form, by second variation, summed by tetrahedra", "program": "dft", "known_error": "On 20 ferromagnetic metals in our tests, given their measured structures and orders, it had the measured easy direction for 16 and the anisotropy constant within a factor of two for 10, but another order can reverse its sign. r²SCAN has no unique form for spins that can tilt. On 60 random magnets with small cells, in the DFT code but with smearing, older PAW data and coarser k-meshes, the spin–orbit part in its multicollinear form, which we trust less, differed from the projected form's by a median of 21%, and had the other sign for 6. In the projected form, second variation came within 10% of self-consistent runs for 56 of the 58 of those that had both."}, "notes": ["With so heavy an element, second variation can be a third off a self-consistent result.", "The anisotropy is for 0 K, and includes the dipolar energy. We haven't tested the orbital moments against measurements.", "An element's sites are numbered as they come in the structure.", "The remaining notes are on the crystal's structure and ground state.", "r²SCAN puts the magnetic metals Cr, Fe and Co too low in energy beside many of their compounds, so one that has been made can seem unstable, most of all where that element is among its competing phases.", "r²SCAN can give a metal moments that are too large, or that the real one lacks, and can choose the wrong order."], "caution": "The crystal's structure or ground state is in some doubt; see the notes after the results.", "values": {"anisotropy_constant_MJ_per_m3": 1.24, "anisotropy_energy_meV_per_magnetic_atom": 0.81, "easy_axis": "c", "hard_axis": "b", "direction_is_clear_of_the_k_point_error": true, "spin_magnetisation_T": 0.16, "orbital_moments_μB": {"spins along c": {"Zr1": -0.019, "Zr2": -0.013, "Fe": 0.037, "Ir1": 0.041, "Ir2": 0.02, "Ir3": 0.03}, "spins along a": {"Zr1": -0.017, "Zr2": -0.015, "Fe": 0.031, "Ir1": 0.042, "Ir2": 0.023, "Ir3": 0.035}}}, "structure": {"cell": {"a": 4.619, "b": 13.871, "c": 6.531}, "sites": [["Zr", "4k", 0, 0, 0.247], ["Zr", "8n", 0, 0.331, 0.2445], ["Fe", "4i", 0, 0.1649, 0], ["Ir", "2b", 0.5, 0, 0], ["Ir", "2c", 0.5, 0, 0.5], ["Ir", "4j", 0, 0.1646, 0.5]], "relaxed_in": "r²SCAN", "starting_structure": "a calculated one from the Alexandria database"}, "ground_state": {"method": "r²SCAN", "program": "dft", "energy_above_hull_meV_per_atom": 78, "magnetic_order": "ferromagnetic", "kind_of_order_is_decided_in_this_method": false}, "notes_on_the_results": {"notes": ["Spin–orbit coupling is added to the collinear state by second variation. In r²SCAN the spin moments within atomic spheres are Zr1 −0.12, Zr2 −0.18, Fe 2.02, Ir1 0.23, Ir2 0.14, Ir3 0.17 μB.", "The easiest direction is c. Spins along a cost 0.81 meV per magnetic atom more, and along b, the hardest, 0.89. The barrier between the first two is K = 1.24 MJ/m³, to within about 0.06 from the k-points and how they are summed.", "In meV per magnetic atom, the energy along a less that along c is made of +0.82 from spin–orbit coupling in second variation with smearing, +0.00 from removing the smearing and −0.01 from the dipolar fields between the atoms (without a sample's shape). Half the change in each element's spin–orbit energy is Zr −0.06, Fe −0.01, Ir +0.92. That splits what two elements cause together equally between them, and would add up to the first part if second order were exact.", "Orbital moments are means over a site's atoms, projected on orthogonalised (Löwdin) atomic orbitals, in second variation, and positive where parallel to the atom's spin.", "The anisotropy field 2|K|/M would be 19.5 T and the hardness 7.78, but no field, magnetic hardness or energy product is given as a value where μ₀M is under 0.2 T.", "The dipolar part is summed over the spin density of the run without spin–orbit coupling. It leaves out each atom's field on itself, taking an atom to be all the points that lie nearest to it.", "In its projected form, r²SCAN sees the spin density only along the direction that is being tested, so a tilt of the spins away from that direction has no exchange field.", "The finest k-mesh has 2,400 points. The directions' energies are summed on it by tetrahedra, which have no smearing but converge more slowly with the k-mesh. The density, the spin and orbital moments and the elements' shares have a Gaussian smearing of 0.1 eV. The PAW data and the cutoff, of 627 eV, are the defaults of the DFT code.", "The remaining notes are on the crystal's structure and ground state.", "The magnetic order is undecided, since the lowest states are too close to rank with confidence."]}, "run_times": {"this_property": ["r²SCAN single point (12 atoms, 300 k-points, spin-polarised): 59 s on 8 vCPUs (Intel Xeon).", "NumPy and SciPy, dipolar sum over the spin density: 8 s on 8 vCPUs (Intel Xeon).", "r²SCAN single point with force-theorem magnetic anisotropy, continued from the converged state (12 atoms, 300 k-points, 2,400-point k-mesh for the non-self-consistent bands, spin-polarised): 7.7 min on 8 vCPUs (Intel Xeon).", "Together these used 71 vCPU-minutes."]}}